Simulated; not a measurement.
{"formula": "TiSn2O4", "space_group": "P4_2/mbc", "property": "point defect", "of": {"defect": "Sn on Ti's site"}, "method": {"name": "r²SCAN supercell at one k-point, searched from several starting structures in PBEsol, corrected for its size, and set against HSE06's band edges", "program": "VASP 6.6.1, with our DFT code for the band edges and the permittivity, and pydefect 0.10.1 for the correction", "known_error": "This sort of defect wasn't checked systematically, but donors' levels deeper than 0.1 eV were 0.4 eV from measured ones on average, and anion vacancies' 0.6 eV; formation energies were 0.5 eV off for Schottky and Frenkel pairs, nearly all in halides, and a like calculation of neutral oxygen vacancies was 0.8 eV off."}, "notes": ["Charges from +2 to −2 were calculated, in a supercell of 56 atoms whose images lie 10.4 Å apart. There, at one mean-value k-point, away from Γ, VASP relaxed 13 defect structures with PBEsol, and then, with r²SCAN, the best at each charge that the defect held. A relaxation stops, often at its first step in the second functional, once it is predicted to gain under 4 meV more in the first or 8 meV in the second, and that gain is counted. One that runs out of steps may have up to 50 meV left. The size correction (after Kumagai and Oba) uses a static permittivity of 22 to over 200 by axis.", "O₂ is taken as no richer than at 1000 K and 1 bar, and all else is at 0 K.", "An electron that might trap itself beside it wasn't sought. Only the nearest neighbours are listed, so longer bonds may be left out.", "The remaining notes are on the crystal's structure and ground state.", "The gap in r²SCAN is typically 20 to 30% too narrow, by our tests."], "caution": "Some of these results are doubtful; see the notes after them.", "values": {"host_band_gap_eV": 1.96, "stable_charges": [0], "further_charges_may_be_stable": true, "transition_levels": [], "formation_energy_with_fermi_level_at_valence_band_top_eV": {"0": 0.35}, "formation_energy_with_fermi_level_in_mid_gap_eV": 0.35, "growth_for_these_energies": {"favours_the_defect": "most", "chemical_potentials_from_elements_at_0_K_eV": {"Sn": 0.0, "Ti": -4.37}, "in_equilibrium_with": ["the phases into which the crystal would decompose, in its place", "elemental Sn", "solid SnO₂ from the Materials Project"]}}, "structure": {"cell": {"a": 8.535, "c": 5.922}, "sites": [["Ti", "4d", 0, 0.5, 0.25], ["Sn", "8h", 0.148, 0.1633, 0], ["O", "8g", 0.3366, 0.8366, 0.25], ["O", "8h", 0.0979, 0.6191, 0]], "relaxed_in": "r²SCAN", "starting_structure": "a calculated one from the Materials Project"}, "ground_state": {"method": "r²SCAN", "program": "our DFT code", "energy_above_hull_meV_per_atom": 23, "magnetic_order": "none"}, "notes_on_the_results": {"notes": ["Aligned by the mean electrostatic potential, HSE06's valence-band top lies 0.26 eV below r²SCAN's, and its conduction-band bottom 0.51 eV above r²SCAN's, whose gap is 1.19 eV with the supercell's settings. These values leave out spin–orbit coupling, which hardly changes the ground state's gap. Unless it is said below, a deep level stays put while those edges move, so its depth changes by that edge's shift.", "At a charge of 0, it has 6 O at 2.05 to 2.08 Å, where Ti had 6 O at 1.98 Å. At a charge of +1 the defect has the localised hole. 22% of its orbital is on one Sn, with 20% on another Sn nearby. The first Sn's 3 bonds to O, of 2.10 to 2.20 Å, shorten by 0.05 Å.", "These energies put the crystal 23 meV per atom above its competing phases of other formulas, which is within the functional's error, so it is taken as level with them, which narrows the chemical potentials' range or fixes them.", "The following capture's numbers are only for information, and aren't settled, since the energy of one of its two charges isn't. At a charge of +1 the defect can capture an electron from the conduction-band bottom, which frees 1.73 eV. The atoms then move, by 2.9 amu^½ Å in mass-weighted distance, and give 0.49 eV to phonons, so the emission peaks at 1.24 eV. Of that relaxation, 0.22 eV is the correction for the cell's size, mostly for the ions' polarisation beyond it. The motion and its forces are only those within the cell. By the forces that set off that motion, the phonons' mean energy is 56 meV, and so the Huang–Rhys factor is 8.8. That makes the band 0.39 eV wide at half its height in the cold, and 0.44 eV at 300 K. The two states' parabolas cross 0.79 eV up, which is the classical barrier to capture without light. Any error in HSE06's gap passes into these energies.", "At a charge of +1 no opposite charge draws the hole, and the perfect crystal may trap one about as deeply, as it did in about half of our other such cases. So that charge's energy and levels aren't settled. Whether a charge more positive than 0 is stable isn't known, since that turns on an energy that this method can't give.", "These numbers aren't settled, and are only for information. With the Fermi level at the valence-band top, the formation energy came out at 0.13 eV at a charge of +1. A localised carrier's energy is from an orbital of the distorted cell without it, and moves with its band edge from r²SCAN to HSE06. Counted from the valence-band top, the runs put the level (+1/0) at 0.22 eV."]}, "run_times": {"this_property": ["Our DFT code, r²SCAN single point (28 atoms, 24 k-points): 16 s on 4 vCPUs (Intel Xeon 6975P-C).", "Our DFT code, HSE06 single point with band energies (28 atoms, 54 k-points, bands at 1 k-point): 4.2 min on 16 vCPUs (AMD EPYC).", "Our DFT code, r²SCAN single point with band energies (28 atoms, 54 k-points, bands at 4 k-points): 20 s on 4 vCPUs (AMD EPYC).", "Our DFT code, r²SCAN DFPT Γ-point phonons, permittivity and Born charges with their ground state (28 atoms, 54 k-points, further k-points of its own for the field's response): 3.7 min on 16 vCPUs (AMD EPYC).", "Our DFT code, r²SCAN DFPT Γ-point phonons with their ground state (28 atoms, 192 k-points): 12 min on 16 vCPUs (Intel Xeon).", "pydefect, finite-size charge corrections, 14 runs: 2 to 4 s each on 4 vCPUs (AMD EPYC), summing to 41 s.", "Its runs, timed or not, include those on the perfect crystal, and any on an element, but not those behind its hull of competing phases."]}}